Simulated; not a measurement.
{"formula": "K5AuPoO2", "space_group": "P4/mmm", "property": "orbital make-up of the electronic states", "method": {"name": "r²SCAN+rVV10, with Löwdin's projections of the states", "program": "our DFT code", "known_error": "In our tests on 61 crystals, our DFT code and VASP agreed within 0.05 eV on a centre and 1 point on a share nine times in ten, but another choice of orbitals often changes a share by 10 to 60% of itself, and typically moves a centre by 0.1 eV, or by 0.3 for an early metal's d and 0.7 for a metal's p."}, "notes": ["Our DFT code projects the states on free atoms' orbitals, made orthogonal by Löwdin's method, and our own script averages over energy, so counts and shares are approximate.", "A shell's centre is the mean energy of the middle 80% of its filled states, over all its element's atoms, and its marks are the means around their 10% and 90% points. Its count includes its share of the bonds, so a formally empty shell has one too.", "What a shell has below the lowest energy that is counted, as in the 2s bands of N, O and F, is left out, so its count can be short.", "Energies are from the valence-band top, and states are counted down to −12 eV, or −17 for K 3p. A shell may have gaps between its marks, so its centre is a mean and needn't be a level. Weight in a distant band can pull a mark far out, and the centre too.", "The shares of the highest filled and the lowest empty state are means over any states that are degenerate with them. Those within 0.3 eV can differ, since a flatter band nearby can outweigh that state.", "These states are calculated without spin–orbit coupling, which would split Au 5d and Po 6p.", "The remaining notes are on the crystal's structure and ground state.", "Nearly all the compounds of Po from which the hull is built are copies of like elements' compounds, so a missing competing phase is likelier than usual.", "Without spin–orbit coupling, the gap in r²SCAN+rVV10 of a compound of Pb, Bi or Po can be far wider than the real one, as it is in PbTe and Bi₂Te₃.", "With spin–orbit coupling a gap in r²SCAN+rVV10 is usually too narrow, so it needn't be nearer the real one than the gap without."], "caution": "Some of these results are doubtful; see the notes after them.", "values": {"filled_shells": {"K 3p": {"electrons_per_atom": 6.0, "centre_eV": -13.82, "lower_mark_eV": -14.1, "upper_mark_eV": -13.5}, "Au 5d": {"electrons_per_atom": 9.4, "centre_eV": -3.54, "lower_mark_eV": -4.6, "upper_mark_eV": -1.4}, "Po 6p": {"electrons_per_atom": 5.2, "centre_eV": -0.98, "lower_mark_eV": -1.3, "upper_mark_eV": -0.6}, "O 2p": {"electrons_per_atom": 5.2, "centre_eV": -1.82, "lower_mark_eV": -4.6, "upper_mark_eV": -0.2}}, "shares_within_0.3_eV_of_the_valence_band_top_percent": {"O 2p": 70, "Au 5d": 23, "Po 6p": 3, "the rest": 4}, "shares_within_0.3_eV_of_the_conduction_band_bottom_percent": {"O 2p": 8, "Po 6p": 4, "Au 5d": 1, "the rest": 87}, "shares_of_the_highest_filled_state_percent": {"O 2p": 69, "Au 5d": 20, "Po 6p": 9, "the rest": 2}, "shares_of_the_lowest_empty_state_percent": {"O 2p": 10, "the rest": 90}}, "structure": {"cell": {"a": 5.38, "c": 9.227}, "sites": [["K", "1a", 0, 0, 0], ["K", "4i", 0, 0.5, 0.265], ["Au", "1b", 0, 0, 0.5], ["Po", "1c", 0.5, 0.5, 0], ["O", "2g", 0, 0, 0.2833]], "relaxed_in": "r²SCAN+rVV10", "starting_structure": "a guess, made by putting other elements into another crystal's structure, with its cell estimated from like compounds, by learned potentials and a fit to DFT's volumes"}, "ground_state": {"method": "r²SCAN+rVV10", "program": "our DFT code", "energy_above_hull_meV_per_atom": 0, "magnetic_order": "none"}, "notes_on_the_results": {"notes": ["The highest energy at which K 3p holds most of the states is −13.41 eV, and the next band begins 1.95 eV above that.", "The rest of the states lies in shells that aren't named, such as most elements' outer s, or in no orbital, as between the atoms. At the conduction-band bottom it is so large that the named shells are a poor description. Most metals' empty p shells aren't projected on, so their neighbours' counts and shares take in part of that weight."]}, "run_times": {"this_property": ["Our DFT code, r²SCAN+rVV10 single point with density of states (9 atoms, 75 k-points, 726-point k-mesh for the density of states): 31 s on 16 vCPUs (Intel Xeon)."]}}